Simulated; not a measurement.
{"formula": "Y2Pd", "space_group": "Pnma", "property": "surface energy and work function", "of": {"face": "(0 1 0)", "termination": "Y2Pd, with Y2Pd at 2.46 Å beneath it as cut"}, "method": {"name": "r²SCAN on a slab", "program": "dft", "known_error": "In our r²SCAN tests, work functions were 0.2 eV too low on average and up to 0.7 (37 faces of 16 crystals), and five elements' mean surface energies within 21% of measurement; compounds' are untested."}, "notes": ["The surface stress is rough: in our test on one face of a metal, it went from 0.8 to 1.9 N/m with the mesh and the thickness.", "The cut breaks 16.1 Y–Y (3.46 to 3.54 Å) and 12.9 Y–Pd (3.02 to 3.13 Å) bonds per nm², for the two new faces together.", "The slab is bare and stoichiometric. A learned potential (PET-OMat) chose its cut and starting positions, from which r²SCAN relaxed it. A reconstruction may have been missed, and no other thickness was tried."], "caution": "The crystal's structure or ground state is in some doubt; see the notes after the results.", "values": {"surface_energy_J_per_m2": 1.1, "work_function_eV": 3.15, "tensile_surface_stress_averaged_over_directions_N_per_m": 0.4, "outer_atoms_move_out_from_slab_middle_A": {"Y": {"least": -0.18, "greatest": 0.18}, "Pd": -0.45}}, "structure": {"cell": {"a": 7.106, "b": 4.921, "c": 8.758}, "sites": [["Y", "4c", 0.0147, 0.25, 0.1689], ["Y", "4c", 0.1428, 0.25, 0.5837], ["Pd", "4c", 0.2408, 0.25, 0.9079]], "relaxed_in": "r²SCAN", "starting_structure": "a calculated one from the Open Quantum Materials Database", "slab": {"atoms": 36, "thickness_A": 14.8, "surface_cell": {"a": 7.11, "b": 8.76, "gamma": 90.0}}}, "ground_state": {"method": "r²SCAN", "program": "dft", "energy_above_hull_meV_per_atom": 5, "magnetic_order": "none"}, "notes_on_the_results": {"notes": ["The remaining notes are on the crystal's structure and ground state.", "Learned potentials relaxed some other structures of this formula and put them higher, and DFT didn't calculate them, so one may still be lower."]}, "run_times": {"this_property": ["The learned potential PET-OMat, first guess at the structure, which DFT may not use (12 atoms): 9 s on 4 vCPUs (AMD EPYC).", "The learned potential PET-OMat, screening and relaxations of candidate slabs, 3 runs (at most 112 atoms): from 42 s (1 face) to 4.0 min (13 faces) on 16 vCPUs, summing to 5.4 min.", "r²SCAN relaxation in a fixed cell, 5 runs (cell with vacuum): from 27 s (24 atoms, 40 k-points, 5 steps) to 3.1 min (48 atoms, 20 k-points, 6 steps) on 16 vCPUs, summing to 6.2 min.", "r²SCAN single point, 9 runs: from 20 s (24 atoms, 77 k-points, cell with vacuum) to 2.1 min (48 atoms, 42 k-points, cell with vacuum) on 16 vCPUs, summing to 7.8 min.", "Together these used 5.2 vCPU-hours.", "These runs were for 5 cuts of its faces together."]}}